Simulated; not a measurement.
{"series": "A free film of tetragonal (P4₂/nmc) HfO2 with (001) faces, 6 layers of cations thick, at its crystal's own lattice, bare", "what_changes": "the cell, in which a larger one allows more reconstructions", "about": "These values are gathered from the members' own records, and the series may have further members that aren't given here. A pair of members is compared in the methods that have both. The methods disagree on it if two put it in opposite orders, each by more than any stated margin, and it's otherwise too close to tell if one is within that margin. Signs are counted likewise. A percentage is null where the mean size is within the margin. Agreement between methods doesn't show that they're right.", "quantities": [{"quantity": "the mean surface energy of its two faces, in J/m²", "methods_and_checks": ["Single points, in VASP unless another code is named, on r²SCAN+rVV10 structures that the learned potential PET-MAD searched, at 0 K with static nuclei. One-shot HSE06 is HSE06's energy and levels on r²SCAN+rVV10's orbitals, without self-consistency. r²SCAN+rVV10's bare surface energies, as means over Wulff shapes, against 17 measured on oxides, nearly all by calorimetry on powders: 28% off on average (our mark is 25%), and 7 are too large in size; the changes between them are 79% off (mark 50%), and 37 of 49 go the right way. This missed our marks. The measurements disagree too: monoclinic ZrO2 has 3.45 J/m² by its heat of solution (Radha et al., 2009), and 1.93 by that of adsorbing water (Drazin and Castro, 2015). r²SCAN+rVV10's shifts of the outer atoms, against 18 from diffraction on TiO2, Al2O3, MgO and ZnO: 64% off on average (our mark is 40%), and 12 are too large in size; 16 of 18 have the right sign. This missed our marks. A search with twice the effort, from another seed, found a lower form, by over 0.02 J/m², in 0 of 40 bare films that keep their phase. The largest gain was 0.00 J/m², or 0% of their mean surface energy. The records give the forms so found, but a film with no such start may have missed as much."], "members": [{"member": "1×1", "note": "A film that we count as having left this phase is 0.19 J/m² lower in r²SCAN+rVV10. Any faces with which it leaves its phase are passed over, so its faces needn't be those that it has at other thicknesses.", "r²SCAN+rVV10": 1.775, "r²SCAN": 1.486, "PBEsol": 1.444, "LDA": 1.748, "one-shot HSE06": 1.333, "HSE06": 1.329}, {"member": "1×2", "note": "A film that we count as having left this phase is 0.10 J/m² lower in r²SCAN+rVV10. Any faces with which it leaves its phase are passed over, so its faces needn't be those that it has at other thicknesses. It isn't the lowest form, as in the face's smallest cell a film that we count as having left this phase lies 0.19 J/m² lower in r²SCAN+rVV10.", "r²SCAN+rVV10": 1.774, "r²SCAN": 1.486, "PBEsol": 1.445, "LDA": 1.751, "one-shot HSE06": 1.337, "HSE06": 1.333}, {"member": "2×1", "note": "A film that we count as having left this phase is 0.19 J/m² lower in r²SCAN+rVV10. Any faces with which it leaves its phase are passed over, so its faces needn't be those that it has at other thicknesses.", "r²SCAN+rVV10": 1.776, "r²SCAN": 1.482, "PBEsol": 1.441, "LDA": 1.751, "one-shot HSE06": 1.32, "HSE06": 1.316}], "agreement": {"margin": 0.02, "all methods": {"on_each_member's_sign": {"agree": 3, "disagree": 0}, "on_each_pair's_order": {"agree": 0, "disagree": 0, "too_close_to_tell": 3}}, "r²SCAN against r²SCAN+rVV10": {"on_each_member's_sign": {"agree": 3, "disagree": 0}, "on_each_pair's_order": {"agree": 0, "disagree": 0, "too_close_to_tell": 3}, "mean_difference": -0.29, "mean_absolute_difference_as_percent_of_the_mean_size": 16.4, "mean_absolute_difference_in_changes_between_members_as_percent_of_their_mean_size": null}, "PBEsol against r²SCAN+rVV10": {"on_each_member's_sign": {"agree": 3, "disagree": 0}, "on_each_pair's_order": {"agree": 0, "disagree": 0, "too_close_to_tell": 3}, "mean_difference": -0.332, "mean_absolute_difference_as_percent_of_the_mean_size": 18.7, "mean_absolute_difference_in_changes_between_members_as_percent_of_their_mean_size": null}, "LDA against r²SCAN+rVV10": {"on_each_member's_sign": {"agree": 3, "disagree": 0}, "on_each_pair's_order": {"agree": 0, "disagree": 0, "too_close_to_tell": 3}, "mean_difference": -0.025, "mean_absolute_difference_as_percent_of_the_mean_size": 1.4, "mean_absolute_difference_in_changes_between_members_as_percent_of_their_mean_size": null}, "one-shot HSE06 against r²SCAN+rVV10": {"on_each_member's_sign": {"agree": 3, "disagree": 0}, "on_each_pair's_order": {"agree": 0, "disagree": 0, "too_close_to_tell": 3}, "mean_difference": -0.445, "mean_absolute_difference_as_percent_of_the_mean_size": 25.1, "mean_absolute_difference_in_changes_between_members_as_percent_of_their_mean_size": null}, "HSE06 against r²SCAN+rVV10": {"on_each_member's_sign": {"agree": 3, "disagree": 0}, "on_each_pair's_order": {"agree": 0, "disagree": 0, "too_close_to_tell": 3}, "mean_difference": -0.449, "mean_absolute_difference_as_percent_of_the_mean_size": 25.3, "mean_absolute_difference_in_changes_between_members_as_percent_of_their_mean_size": null}}}, {"quantity": "the film's energy over the compound's usual crystal, in meV per cation", "methods_and_checks": ["Single points, in VASP unless another code is named, on r²SCAN+rVV10 structures that the learned potential PET-MAD searched, at 0 K with static nuclei. One-shot HSE06 is HSE06's energy and levels on r²SCAN+rVV10's orbitals, without self-consistency. r²SCAN+rVV10's bare surface energies, as means over Wulff shapes, against 17 measured on oxides, nearly all by calorimetry on powders: 28% off on average (our mark is 25%), and 7 are too large in size; the changes between them are 79% off (mark 50%), and 37 of 49 go the right way. This missed our marks. The measurements disagree too: monoclinic ZrO2 has 3.45 J/m² by its heat of solution (Radha et al., 2009), and 1.93 by that of adsorbing water (Drazin and Castro, 2015). r²SCAN+rVV10's shifts of the outer atoms, against 18 from diffraction on TiO2, Al2O3, MgO and ZnO: 64% off on average (our mark is 40%), and 12 are too large in size; 16 of 18 have the right sign. This missed our marks. A search with twice the effort, from another seed, found a lower form, by over 0.02 J/m², in 0 of 40 bare films that keep their phase. The largest gain was 0.00 J/m², or 0% of their mean surface energy. The records give the forms so found, but a film with no such start may have missed as much."], "members": [{"member": "1×1", "note": "A film that we count as having left this phase is 0.19 J/m² lower in r²SCAN+rVV10. Any faces with which it leaves its phase are passed over, so its faces needn't be those that it has at other thicknesses.", "r²SCAN+rVV10": 597.1, "r²SCAN": 540.4, "PBEsol": 516.6, "LDA": 576.9, "one-shot HSE06": 507.9, "HSE06": 506.2}, {"member": "1×2", "note": "A film that we count as having left this phase is 0.10 J/m² lower in r²SCAN+rVV10. Any faces with which it leaves its phase are passed over, so its faces needn't be those that it has at other thicknesses. It isn't the lowest form, as in the face's smallest cell a film that we count as having left this phase lies 0.19 J/m² lower in r²SCAN+rVV10.", "r²SCAN+rVV10": 596.8, "r²SCAN": 540.5, "PBEsol": 516.9, "LDA": 577.5, "one-shot HSE06": 509.1, "HSE06": 507.4}, {"member": "2×1", "note": "A film that we count as having left this phase is 0.19 J/m² lower in r²SCAN+rVV10. Any faces with which it leaves its phase are passed over, so its faces needn't be those that it has at other thicknesses.", "r²SCAN+rVV10": 597.5, "r²SCAN": 539.3, "PBEsol": 516.0, "LDA": 577.6, "one-shot HSE06": 504.5, "HSE06": 502.7}], "agreement": {"margin": 3.0, "all methods": {"on_each_member's_sign": {"agree": 3, "disagree": 0}, "on_each_pair's_order": {"agree": 0, "disagree": 0, "too_close_to_tell": 3}}, "r²SCAN against r²SCAN+rVV10": {"on_each_member's_sign": {"agree": 3, "disagree": 0}, "on_each_pair's_order": {"agree": 0, "disagree": 0, "too_close_to_tell": 3}, "mean_difference": -57.1, "mean_absolute_difference_as_percent_of_the_mean_size": 9.6, "mean_absolute_difference_in_changes_between_members_as_percent_of_their_mean_size": null}, "PBEsol against r²SCAN+rVV10": {"on_each_member's_sign": {"agree": 3, "disagree": 0}, "on_each_pair's_order": {"agree": 0, "disagree": 0, "too_close_to_tell": 3}, "mean_difference": -80.6, "mean_absolute_difference_as_percent_of_the_mean_size": 13.5, "mean_absolute_difference_in_changes_between_members_as_percent_of_their_mean_size": null}, "LDA against r²SCAN+rVV10": {"on_each_member's_sign": {"agree": 3, "disagree": 0}, "on_each_pair's_order": {"agree": 0, "disagree": 0, "too_close_to_tell": 3}, "mean_difference": -19.8, "mean_absolute_difference_as_percent_of_the_mean_size": 3.3, "mean_absolute_difference_in_changes_between_members_as_percent_of_their_mean_size": null}, "one-shot HSE06 against r²SCAN+rVV10": {"on_each_member's_sign": {"agree": 3, "disagree": 0}, "on_each_pair's_order": {"agree": 0, "disagree": 0, "too_close_to_tell": 3}, "mean_difference": -90.0, "mean_absolute_difference_as_percent_of_the_mean_size": 15.1, "mean_absolute_difference_in_changes_between_members_as_percent_of_their_mean_size": null}, "HSE06 against r²SCAN+rVV10": {"on_each_member's_sign": {"agree": 3, "disagree": 0}, "on_each_pair's_order": {"agree": 0, "disagree": 0, "too_close_to_tell": 3}, "mean_difference": -91.7, "mean_absolute_difference_as_percent_of_the_mean_size": 15.4, "mean_absolute_difference_in_changes_between_members_as_percent_of_their_mean_size": null}}}, {"quantity": "the film's gap, in eV", "methods_and_checks": ["Single points, in VASP unless another code is named, on r²SCAN+rVV10 structures that the learned potential PET-MAD searched, at 0 K with static nuclei. One-shot HSE06 is HSE06's energy and levels on r²SCAN+rVV10's orbitals, without self-consistency. The crystals' ionisation energies in HSE06, one-shot or self-consistent, against 9 from photoemission on oxides and GaN: 7% off on average (our mark is 10%), and 3 are too large in size; the changes between them are 71% off (mark 50%), and 24 of 27 go the right way. This missed our marks. A search with twice the effort, from another seed, found a lower form, by over 0.02 J/m², in 0 of 40 bare films that keep their phase. The largest gain was 0.00 J/m², or 0% of their mean surface energy. The records give the forms so found, but a film with no such start may have missed as much. One-shot gaps are wider than self-consistent ones by 10% in TiO2, 32% in CeO2, and within 5% of them in our other compounds that had both."], "members": [{"member": "1×1", "note": "A film that we count as having left this phase is 0.19 J/m² lower in r²SCAN+rVV10. Any faces with which it leaves its phase are passed over, so its faces needn't be those that it has at other thicknesses.", "r²SCAN+rVV10": 4.23, "one-shot HSE06": 5.5, "HSE06": 5.38}, {"member": "1×2", "note": "A film that we count as having left this phase is 0.10 J/m² lower in r²SCAN+rVV10. Any faces with which it leaves its phase are passed over, so its faces needn't be those that it has at other thicknesses. It isn't the lowest form, as in the face's smallest cell a film that we count as having left this phase lies 0.19 J/m² lower in r²SCAN+rVV10.", "r²SCAN+rVV10": 4.21, "one-shot HSE06": 5.48, "HSE06": 5.36}, {"member": "2×1", "note": "A film that we count as having left this phase is 0.19 J/m² lower in r²SCAN+rVV10. Any faces with which it leaves its phase are passed over, so its faces needn't be those that it has at other thicknesses.", "r²SCAN+rVV10": 4.31, "one-shot HSE06": 5.57, "HSE06": 5.45}], "agreement": {"margin": 0.05, "all methods": {"on_each_member's_sign": {"agree": 3, "disagree": 0}, "on_each_pair's_order": {"agree": 2, "disagree": 0, "too_close_to_tell": 1}}, "one-shot HSE06 against r²SCAN+rVV10": {"on_each_member's_sign": {"agree": 3, "disagree": 0}, "on_each_pair's_order": {"agree": 2, "disagree": 0, "too_close_to_tell": 1}, "mean_difference": 1.27, "mean_absolute_difference_as_percent_of_the_mean_size": 29.8, "mean_absolute_difference_in_changes_between_members_as_percent_of_their_mean_size": 10.0}, "HSE06 against r²SCAN+rVV10": {"on_each_member's_sign": {"agree": 3, "disagree": 0}, "on_each_pair's_order": {"agree": 2, "disagree": 0, "too_close_to_tell": 1}, "mean_difference": 1.15, "mean_absolute_difference_as_percent_of_the_mean_size": 27.0, "mean_absolute_difference_in_changes_between_members_as_percent_of_their_mean_size": 10.0}}}, {"quantity": "the crystal's ionisation energy through the film's faces, as their mean, in eV", "methods_and_checks": ["Single points, in VASP unless another code is named, on r²SCAN+rVV10 structures that the learned potential PET-MAD searched, at 0 K with static nuclei. One-shot HSE06 is HSE06's energy and levels on r²SCAN+rVV10's orbitals, without self-consistency. The crystals' ionisation energies in HSE06, one-shot or self-consistent, against 9 from photoemission on oxides and GaN: 7% off on average (our mark is 10%), and 3 are too large in size; the changes between them are 71% off (mark 50%), and 24 of 27 go the right way. This missed our marks. A search with twice the effort, from another seed, found a lower form, by over 0.02 J/m², in 0 of 40 bare films that keep their phase. The largest gain was 0.00 J/m², or 0% of their mean surface energy. The records give the forms so found, but a film with no such start may have missed as much. One-shot gaps are wider than self-consistent ones by 10% in TiO2, 32% in CeO2, and within 5% of them in our other compounds that had both."], "members": [{"member": "1×1", "note": "A film that we count as having left this phase is 0.19 J/m² lower in r²SCAN+rVV10. Any faces with which it leaves its phase are passed over, so its faces needn't be those that it has at other thicknesses.", "r²SCAN+rVV10": 8.31, "one-shot HSE06": 9.02, "HSE06": 9.04}, {"member": "1×2", "note": "A film that we count as having left this phase is 0.10 J/m² lower in r²SCAN+rVV10. Any faces with which it leaves its phase are passed over, so its faces needn't be those that it has at other thicknesses. It isn't the lowest form, as in the face's smallest cell a film that we count as having left this phase lies 0.19 J/m² lower in r²SCAN+rVV10.", "r²SCAN+rVV10": 8.32, "one-shot HSE06": 9.03, "HSE06": 9.05}, {"member": "2×1", "note": "A film that we count as having left this phase is 0.19 J/m² lower in r²SCAN+rVV10. Any faces with which it leaves its phase are passed over, so its faces needn't be those that it has at other thicknesses.", "r²SCAN+rVV10": 8.3, "one-shot HSE06": 9.02, "HSE06": 9.03}], "agreement": {"margin": 0.05, "all methods": {"on_each_member's_sign": {"agree": 3, "disagree": 0}, "on_each_pair's_order": {"agree": 0, "disagree": 0, "too_close_to_tell": 3}}, "one-shot HSE06 against r²SCAN+rVV10": {"on_each_member's_sign": {"agree": 3, "disagree": 0}, "on_each_pair's_order": {"agree": 0, "disagree": 0, "too_close_to_tell": 3}, "mean_difference": 0.713, "mean_absolute_difference_as_percent_of_the_mean_size": 8.6, "mean_absolute_difference_in_changes_between_members_as_percent_of_their_mean_size": null}, "HSE06 against r²SCAN+rVV10": {"on_each_member's_sign": {"agree": 3, "disagree": 0}, "on_each_pair's_order": {"agree": 0, "disagree": 0, "too_close_to_tell": 3}, "mean_difference": 0.73, "mean_absolute_difference_as_percent_of_the_mean_size": 8.8, "mean_absolute_difference_in_changes_between_members_as_percent_of_their_mean_size": null}}}, {"quantity": "the mean surface stress, in N/m", "methods_and_checks": ["Single points, in VASP unless another code is named, on r²SCAN+rVV10 structures that the learned potential PET-MAD searched, at 0 K with static nuclei. One-shot HSE06 is HSE06's energy and levels on r²SCAN+rVV10's orbitals, without self-consistency. It hasn't been checked against measurements. A search with twice the effort, from another seed, found a lower form, by over 0.02 J/m², in 0 of 40 bare films that keep their phase. The largest gain was 0.00 J/m², or 0% of their mean surface energy. The records give the forms so found, but a film with no such start may have missed as much."], "members": [{"member": "1×1", "note": "A film that we count as having left this phase is 0.19 J/m² lower in r²SCAN+rVV10. Any faces with which it leaves its phase are passed over, so its faces needn't be those that it has at other thicknesses.", "r²SCAN+rVV10": 1.98}, {"member": "1×2", "note": "A film that we count as having left this phase is 0.10 J/m² lower in r²SCAN+rVV10. Any faces with which it leaves its phase are passed over, so its faces needn't be those that it has at other thicknesses. It isn't the lowest form, as in the face's smallest cell a film that we count as having left this phase lies 0.19 J/m² lower in r²SCAN+rVV10.", "r²SCAN+rVV10": 2.3}, {"member": "2×1", "note": "A film that we count as having left this phase is 0.19 J/m² lower in r²SCAN+rVV10. Any faces with which it leaves its phase are passed over, so its faces needn't be those that it has at other thicknesses.", "r²SCAN+rVV10": 1.38}]}]}